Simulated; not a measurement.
{"formula": "ZnTaO3F", "space_group": "P-1", "property": "refractive index and optical absorption", "method": {"name": "r²SCAN by independent particles, moved to HSE06's gap, without excitons, local fields, phonons or spin–orbit coupling", "program": "dft", "known_error": "In our tests on 54 crystals with direct gaps over 1.2 eV, it missed the refractive index measured below the gap by 3% on average, while Abbe numbers were about a quarter too high, and absorption near the edge was often only half the measured."}, "notes": ["The onsets share the error of HSE06's gap. In our tests on 35 oxides of early transition metals to which it gave over 4 eV, HSE06's gap was always wider than the measured one, mostly an edge of absorption, by 1.0 eV on average.", "Coordinates of k are in the reciprocal axes of the conventional cell.", "The remaining notes are on the crystal's structure and ground state.", "In a wide-gap oxide of Ti, V, Nb, Ta, Mo or W, the gap in r²SCAN is typically 0 to 15% below the measured edge of absorption, by our tests."], "values": {"refractive_index_at_long_wavelengths": 1.87, "electronic_permittivity": 3.5, "refractive_index_at_589_nm": 1.9, "refractive_index_at_589_nm_by_polarisation": {"at 36° from b": 1.83, "at 37° from a": 1.88, "at 12° from c": 1.99}, "birefringence_at_long_wavelengths": 0.152, "birefringence_at_589_nm": 0.161, "abbe_number": 42, "onset_of_direct_absorption_at_1_per_μm_eV": 6.26, "onset_above_band_gap_eV": 0.25, "onset_of_direct_absorption_at_10_per_μm_eV": 6.5, "direct_absorption_at_589_nm_per_μm": 0, "efficiency_of_an_ideal_solar_cell_0.5_μm_thick_by_direct_absorption_percent": 0.0}, "structure": {"cell": {"a": 3.788, "b": 6.655, "c": 6.503, "alpha": 69.05, "beta": 88.51, "gamma": 87.3}, "sites": [["Zn", "2i", 0.1253, 0.3488, 0.2076], ["Ta", "2i", 0.2494, 0.1603, 0.7856], ["O", "2i", 0.212, 0.384, 0.9021], ["O", "2i", 0.2431, 0.3097, 0.4955], ["O", "2i", 0.2504, 0.9191, 0.1417], ["F", "2i", 0.2679, 0.8665, 0.739]], "relaxed_in": "r²SCAN", "starting_structure": "a calculated one from the Open Quantum Materials Database"}, "ground_state": {"method": "r²SCAN", "program": "dft", "energy_above_hull_meV_per_atom": 33, "magnetic_order": "none"}, "notes_on_the_results": {"notes": ["Every transition is moved up by 1.26 eV, which makes the least direct gap 6.18 eV, as in HSE06. The band gap in HSE06 is 6.01 eV, and without phonons nothing is absorbed between the two.", "The transition across r²SCAN's least direct gap, at the zone-boundary point k = (0, 0.5, 0), is forbidden or nearly so: its Kane energy 2|p|²/m is under 0.01 eV. The first transition at that point whose mean Kane energy is 1 eV or more lies 1.04 eV higher.", "Some polarisation reaches 1 per μm at 6.23 eV, and at 6.38 eV all of them do, a spread of 0.14 eV. The first polarisation lies at 17° from a and the last at 49° from c, 79° apart.", "Up to 13 eV, the mean ε₂, smoothed, has peaks of 5.6 at 7.6 eV and 3.5 at 11.9 eV."]}, "run_times": {"this_property": ["HSE06 single point with band energies (12 atoms, 45 k-points, bands at 12 k-points): 20 s on 16 vCPUs (AMD EPYC).", "r²SCAN single point with independent-particle optics, 2 runs (12 atoms, 128 k-points): 25 s (1 k-point for the optics, 33 empty bands) and 4.8 min (45 empty bands) on 4 vCPUs (AMD EPYC).", "Together these used 26 vCPU-minutes."]}}